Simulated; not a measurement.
{"property": "the formation energy and dipole of a step, from a vicinal face", "crystal": "fcc Co", "terrace": "(111)", "step": "the A step (close-packed, with a square microfacet)", "vicinal_face": "(557)", "PBEsol_sizes_ang": {"terraces' width": 12.01, "step's period": 2.45, "step's height": 2.0}, "series": ["The A step (close-packed, with a square microfacet) on fcc Co(111), by the terraces' width", "The A step (close-packed, with a square microfacet) between (111) terraces, on the (557) faces of fcc crystals, by the crystal"], "method": "Plane-wave PAW DFT in VASP 6.6.1, in r²SCAN+rVV10, PBEsol, RPBE and LDA, with the dataset Co (made for PBE), a cutoff of 400 eV and 0.3 eV of first-order Methfessel–Paxton smearing, from which the energies are extrapolated to none. In rVV10, b is 11.95. PBEsol relaxed the atoms, keeping their symmetry, until no force passed 0.006 eV/Å, with rough real-space projectors and 24 k-points in the whole zone. Each method's energy is a single point on that structure, stretched to the method's own bulk lattice, on 135 k-points in PBEsol and as dense a mesh in the others. Each slab's energy includes a small correction for the truncation of its Ewald sum. The runs began ferromagnetic, with collinear spins. There is no spin–orbit, zero-point or thermal term. No reconstruction was tried, though some real faces and edges have one.", "definitions": "A vicinal face is a regular staircase of terraces and steps, each one layer high. The step's energy is the face's energy less that of its terraces, for each period or length of step, so it includes the steps' interaction at this spacing. The terraces' part is read from a straight line through the energies of relaxed flat slabs of 4 to 13 layers, whose single points have 2025 k-points, at as many Co atoms for the area projected on the terrace. That fit, and the mean that gives the terrace's work function, weight the thicker slabs more. The dipole is the fall in the work function from the flat terrace's, times the face's area for each period of step and the vacuum's permittivity, and is positive with its positive end outward. Each slab was cut from the bulk crystal with a centre of inversion, so that its two faces are alike, and no atom is held. Lengths are in Å, and atoms are listed from the outermost in. Neighbours are those within 2.94 Å as cut. An atom's move and the mean change in its distances to them are from the slab as cut. Its d centre is the mean energy of its filled d states, relative to the Fermi level. Its moment is that within its PAW sphere.", "known_errors": "This method missed our check against 13 measured step energies, some of which are free energies at high temperature. r²SCAN+rVV10's median error was 17% (PBEsol 11%, LDA 14%, RPBE 41%), within our mark of 20%, but only 61% of clearly different pairs came in the right order, where we asked for 80%. Its eight values on Cu, Ag, Pt and Pb were all within 20%, and two on TiN(100) within 31%. On Nb(110) it was five times the measured value, whose surface probably held oxygen. Its dipoles were 28% under the measured one on Cu(111), and 76% under on Pt(111). In PBEsol tests, steps' energies on Cu(111), Cu(100), Ru(0001), Mo(110) and Ir(111) stayed within ±1.5% in slabs 16 to 24 Å thick. Al's were up to 17% higher at 18 Å than at 24 Å with a denser k-mesh and wider smearing, and their dipoles were up to 3.5 times as large, or of the other sign. From 24 to 36 Å, four of Al's then stayed within ±3%, though their dipoles still moved by 10 to 28%. One on Ir(110) varied by ±9% from 18 to 30 Å, one on Pb(100) by ±10% from 18 to 24 Å, and one on Pb(111) by ±13% from 18 to 36 Å. On wide terraces of Cu and Ag, a k-mesh 1.7 times as dense each way moved them by 1 to 3%. Relaxing in each method moved those on Cu, Ru, Mo and TiN(100) by at most 0.5%. None of 13 steps found a lower structure when shaken in a cell twice as long. For cobalt, r²SCAN+rVV10 may be unreliable. Unlike PBEsol, RPBE and the LDA, it puts the fcc crystal below the hcp one in our runs, and its energies of steps on fcc Co(100) are 53 to 71% above PBEsol's.", "step_energy_meV_per_period": {"r²SCAN+rVV10": 425, "PBEsol": 529, "RPBE": 425, "LDA": 564}, "step_energy_meV_per_ang": {"r²SCAN+rVV10": 171.7, "PBEsol": 216.0, "RPBE": 169.2, "LDA": 232.9}, "agreement": "The methods agree on its sign, and their range is 29% of their mean.", "changes_in_PBEsol's_energy_per_period_in_numerical_checks": {"a slab about 13 Å thick in place of 18": "-4 meV (1%)", "a k-mesh about 1.25 times as coarse each way": "+2 meV (0%)", "the two flat slabs of the nearest thicknesses in place of the line through all": "-6 meV (1%)"}, "vicinal_face's_surface_energy_J_per_m2": {"r²SCAN+rVV10": 2.884, "PBEsol": 2.706, "RPBE": 2.028, "LDA": 2.956}, "vicinal_face's_work_function_eV": {"r²SCAN+rVV10": 4.93, "PBEsol": 4.9, "RPBE": 4.57}, "step_dipole_debye_per_period": {"r²SCAN+rVV10": 0.209, "PBEsol": 0.211, "RPBE": 0.2}, "left_out": "That work function and the dipole aren't given in LDA, where the runs met their tolerance on the energy before the densities had settled enough for those.", "change_in_PBEsol's_dipole_on_the_thinner_slab": "-0.004 debye (2%)", "in_PBEsol": {"missing_neighbours_per_period_beyond_the_terraces'": 2.0, "estimate_from_the_terrace's_energy_and_square_roots_of_neighbour_counts_meV_per_period": 594, "fall_in_the_step's_energy_by_relaxation_meV_per_period": 22, "slab": {"face": "(557)", "atoms": {"Co": 51}, "thickness_in_the_terrace's_layers": 9.0, "cell_ang": [[2.448, 0.0, 0.0], [1.224, 12.18, 0.0], [0.0, 0.0, 29.4]], "upper_face's_atoms_that_lack_neighbours": ["Co at 1.22 3.53 23.29; 7 neighbours; moved by +0.00 -0.04 -0.11; bonds -1.9%; d centre -2.03 eV; 1.82 μB", "Co at 2.45 1.47 22.98; 9 neighbours; moved by +0.00 +0.00 -0.07; bonds -1.2%; d centre -2.08 eV; 1.69 μB", "Co at 2.45 11.57 22.66; 9 neighbours; moved by +0.00 +0.01 -0.04; bonds -0.8%; d centre -2.07 eV; 1.71 μB", "Co at 1.22 9.48 22.32; 9 neighbours; moved by +0.00 +0.01 -0.03; bonds -0.7%; d centre -2.06 eV; 1.71 μB", "Co at 2.45 7.39 21.97; 9 neighbours; moved by +0.00 +0.01 -0.04; bonds -0.8%; d centre -2.09 eV; 1.71 μB", "Co at 1.22 5.30 21.71; 10 neighbours; moved by +0.00 +0.01 +0.05; bonds +0.0%; d centre -2.15 eV; 1.70 μB"]}}, "terrace's_surface_energy_J_per_m2": {"r²SCAN+rVV10": 2.698, "PBEsol": 2.455, "RPBE": 1.836, "LDA": 2.682}, "terrace's_work_function_eV": {"r²SCAN+rVV10": 5.19, "PBEsol": 5.17, "RPBE": 4.81, "LDA": 5.44}, "bulk_lattices_ang": {"r²SCAN+rVV10": {"a": 3.503}, "PBEsol": {"a": 3.462}, "RPBE": {"a": 3.552}, "LDA": {"a": 3.426}}, "bulk_moments_muB": {"r²SCAN+rVV10": 1.88, "PBEsol": 1.62, "RPBE": 1.7, "LDA": 1.53}, "run_times": ["r²SCAN+rVV10 fit of a bulk lattice, in VASP (1 atoms): 258 s on 16 vCPUs (AMD EPYC).", "PBEsol fit of a bulk lattice, in VASP (1 atoms): 46 s on 16 vCPUs (Intel Xeon).", "RPBE fit of a bulk lattice, in VASP (1 atoms): 104 s on 16 vCPUs (AMD EPYC).", "LDA fit of a bulk lattice, in VASP (1 atoms): 99 s on 16 vCPUs (AMD EPYC).", "PBEsol relaxation of a slab, in VASP, 2 runs (37 to 51 atoms): 2,004 to 5,363 s each on 32 vCPUs (AMD EPYC, Intel Xeon).", "r²SCAN+rVV10 single point of a slab, in VASP (51 atoms): 21,795 s on 32 vCPUs (AMD EPYC).", "PBEsol relaxation of a slab, in VASP, 10 runs (4 to 13 atoms): 166 to 1,225 s each on 16 vCPUs (AMD EPYC, Intel Xeon).", "r²SCAN+rVV10 single point of a slab, in VASP, 12 runs (4 to 13 atoms): 410 to 7,332 s each on 16 vCPUs (AMD EPYC, Intel Xeon).", "PBEsol single point of a slab, in VASP, 3 runs (37 to 51 atoms): 2,865 to 7,838 s each on 32 vCPUs (AMD EPYC).", "PBEsol single point of a slab, in VASP, 12 runs (4 to 13 atoms): 155 to 1,333 s each on 16 vCPUs (AMD EPYC, Intel Xeon).", "RPBE single point of a slab, in VASP (51 atoms): 9,997 s on 32 vCPUs (AMD EPYC).", "RPBE single point of a slab, in VASP, 11 runs (4 to 13 atoms): 95 to 1,761 s each on 16 vCPUs (AMD EPYC, Intel Xeon).", "LDA single point of a slab, in VASP (51 atoms): 6,062 s on 32 vCPUs (AMD EPYC).", "LDA single point of a slab, in VASP, 13 runs (4 to 13 atoms): 125 to 2,178 s each on 16 vCPUs (AMD EPYC, Intel Xeon)."]}